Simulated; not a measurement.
{"formula": "MgNi2O4", "space_group": "I4_1/a", "property": "surface energy and band edges", "of": {"face": "(0 0 1)", "terminations": ["2 O, with 2 Ni at 0.13 Å beneath it as cut", "Mg, with 2 O at 0.87 Å beneath it as cut"]}, "method": {"name": "r²SCAN on a slab, with HSE06 for the band edges that are marked so", "program": "dft", "known_error": "Magnets with a gap are untested, and on ten faces of other crystals ionisation energies were on average 0.8 eV too low in r²SCAN and 0.4 eV off in HSE06, and up to 1.7 and 1.1 too low."}, "notes": ["The slab was started in the crystal's magnetic order, and no other was tried at the face.", "The moments are sizes, for each element's outermost atoms, however deep those lie. Each is within a sphere whose radius is about 0.4 of its atom's shortest bond, so a change in that bond at the face changes the value by that alone.", "The cut breaks 11.7 Ni–O (1.89 Å) and 5.8 Mg–O (1.96 Å) bonds per nm², for the two new faces together.", "The slab's two sides differ, so its energy and stress are their means, and any pair of numbers is in the order of the terminations.", "The slab's atoms weren't shaken in DFT, so any distortion that orders the orbitals at the face may have been missed. In our tests with a U on six faces whose ions have a choice of orbitals, shaking lowered two surface energies, by 12 and 23%.", "The slab is bare and stoichiometric. A learned potential (PET-OMat) chose its cut and starting positions, from which r²SCAN relaxed it, with its middle held. A reconstruction may have been missed.", "The remaining notes are on the crystal's structure and ground state.", "r²SCAN can choose the wrong magnetic order, or give one to a crystal that really has none."], "caution": "Some of these results are doubtful; see the notes after them.", "structure": {"origin_choice": 2, "cell": {"a": 5.855, "c": 8.057}, "sites": [["Mg", "4a", 0, 0.25, 0.125], ["Ni", "8d", 0, 0, 0.5], ["O", "16f", 0.0269, 0.0217, 0.7334]], "relaxed_in": "r²SCAN", "starting_structure": "a calculated one from the Materials Project", "slab": {"atoms": 140, "thickness_A": 20.1, "surface_cell": {"a": 5.85, "b": 11.71, "gamma": 90.0}}}, "values": {"mean_surface_energy_J_per_m2": 1.21, "ionisation_energy_eV": [5.99, 4.46], "electron_affinity_eV": [5.75, 4.22], "ionisation_energy_hse06_eV": [7.2, 5.63], "electron_affinity_hse06_eV": [5.22, 3.64], "mean_tensile_surface_stress_averaged_over_directions_N_per_m": 2.6, "outer_atoms_move_out_from_slab_middle_A": [{"O": {"least": -0.24, "greatest": -0.08}}, {"Mg": -0.77}], "moment_within_spheres_of_topmost_atoms_μB": [{"Ni": 0.83}, {"Ni": {"least": 0.79, "greatest": 1.6}}], "their_moment_within_spheres_in_the_crystal_μB": [{"Ni": 0.84}, {"Ni": 0.84}]}, "ground_state": {"method": "r²SCAN", "program": "dft", "energy_above_hull_meV_per_atom": 22, "magnetic_order": "ferromagnetic"}, "notes_on_the_results": {"notes": ["Relaxing moves Mg atoms by up to 1.3 Å, so the values are of a face that has rearranged, and may no longer end as it was cut.", "In r²SCAN+U (U = 2.4 eV on Ni) the crystal has a gap of 0.37 eV. Here it's relaxed and cut without the U, which our slabs keep only for closed shells, or for magnets with a clear gap. The slab's d or f electrons may still have settled in other orbitals than the crystal's, which isn't checked directly.", "The remaining notes are on the crystal's structure and ground state.", "The crystal lies 22 meV per atom above another structure of this formula, one from our own calculations in space group Imma.", "The gap depends on the magnetic order: on the k-points of the final runs in r²SCAN, an order with opposed spins at +2.3 meV per Ni has a gap about 0.4 eV wider than the given order's.", "Without a U, the gap in r²SCAN of a compound with moments on an open d shell can be several times too narrow."]}, "run_times": {"this_property": ["The learned potential PET-OMat, first guess at the structure, which DFT may not use (14 atoms): 12 s on 4 vCPUs (Intel Xeon).", "The learned potential PET-OMat, screening and relaxations of candidate slabs, 4 runs: from 3.0 min (at most 96 atoms, 1 face) to 7.3 min (at most 96 atoms, 12 faces) on 16 vCPUs (AMD EPYC), summing to 19 min.", "r²SCAN single point, 33 runs (spin-polarised): from 24 s (42 atoms, 9 k-points, cell with vacuum) to 15 min (70 atoms, 100 k-points, cell with vacuum) on 16 vCPUs, summing to 2.1 h.", "r²SCAN single point, 2 runs (14 atoms, spin-polarised): 33 s (200 k-points) and 51 s (225 k-points) on 4 vCPUs (AMD EPYC).", "r²SCAN single point (140 atoms, 50 k-points, spin-polarised, cell with vacuum): 16 min on 32 vCPUs (Intel Xeon).", "r²SCAN relaxation in a fixed cell, 13 runs (spin-polarised, cell with vacuum): from 1.8 min (42 atoms, 16 k-points, 8 steps) to 23 min (140 atoms, 9 k-points, 14 steps) on 16 vCPUs (AMD EPYC), summing to 85 min.", "r²SCAN single point with band energies, 5 runs (spin-polarised, cell with vacuum): from 4.6 min (70 atoms, 25 k-points, bands at 38 k-points) to 15 min (140 atoms, 15 k-points, bands at 22 k-points) on 16 vCPUs (AMD EPYC), summing to 46 min.", "r²SCAN single point with band energies, 2 runs (14 atoms, bands at 1 k-point, spin-polarised): 11 s (4×4×4 k-mesh) and 13 s (5×5×5 k-mesh) on 4 vCPUs (AMD EPYC).", "HSE06 single point with band energies (14 atoms, 4×4×4 k-mesh, bands at 3 k-points, spin-polarised): 50 s on 16 vCPUs (AMD EPYC).", "HSE06 single point, 2 runs (42 atoms, spin-polarised, cell with vacuum): 32 min (9 k-points) and 2.1 h (16 k-points) on 16 vCPUs (AMD EPYC).", "HSE06 single point, 4 runs (84 atoms, spin-polarised, cell with vacuum): from 89 min (4 k-points) to 2.0 h (6 k-points) on 32 vCPUs (AMD EPYC), summing to 6.8 h.", "Together these used 343 vCPU-hours.", "These runs were for 6 cuts of its faces together."]}}